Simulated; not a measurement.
{"formula": "CsAgPbF6", "space_group": "P312", "property": "relaxed structure and formation energy", "method": {"name": "r²SCAN", "program": "dft", "known_error": "On oxides and halides in our tests, it missed measured formation enthalpies by 0.07 eV per atom and volumes by 1% on average. Its competing phases and elements may have used any of our builds. Put on one zero, their energies agreed within 0.13 meV per atom in nine of ten, but about one magnetic run in fifty ended in another state."}, "notes": ["The values with spin–orbit coupling rest on a further run, with no atom moved. All the others leave it out. In our tests on four compounds of Pb, formation energies lay 0.12 eV per atom below measured enthalpies on average without the coupling, and 0.03 below with it.", "The hull is built from a list of measured and predicted phases of these elements, in the same method. Most of those were relaxed by a learned potential and then loosely by DFT, which in a few left the potential's cell as it was.", "In our tests the cohesive energies of 22 transition metals missed by 0.4 eV per atom on average, and a compound carries its elements' errors in proportion.", "Without spin–orbit coupling, which lowers free atoms of Tl, Pb, Bi and Po, the cohesive energy is too high.", "The formation energy is relative to bcc Cs, fcc Ag, fcc Pb and F₂ molecules.", "Our list of phases has no other structure of this formula, so none was compared.", "r²SCAN puts Cu's and Ag's filled d levels too high, so such a compound's gap is typically 1 to 2 eV too narrow, and can close."], "structure": {"cell": {"a": 6.154, "c": 6.184}, "sites": [["Cs", "1a", 0, 0, 0], ["Ag", "1d", "1/3", "2/3", 0.5], ["Pb", "1f", "2/3", "1/3", 0.5], ["F", "6l", 0.3984, 0.0453, 0.6909]], "relaxed_in": "r²SCAN", "before_relaxation": {"source": "a calculated one from the Alexandria database", "space_group": "C2", "cell": {"a": 6.253, "b": 10.973, "c": 6.07, "beta": 90.44}, "sites": [["Cs", "2a", 0, 0, 0], ["Ag", "2b", 0, 0.3359, 0.5], ["Pb", "2b", 0, 0.6681, 0.5], ["F", "4c", 0.1228, 0.5253, 0.304], ["F", "4c", 0.1558, 0.8014, 0.3059], ["F", "4c", 0.2216, 0.1791, 0.3013]]}}, "values": {"formation_energy_eV_per_atom": -2.162, "energy_above_hull_meV_per_atom": 42, "cohesive_energy_eV_per_atom": 3.46, "band_gap_eV": 1.66, "gap_is_direct": true, "least_direct_gap_eV": 1.66, "density_g_per_cm3": 4.6, "volume_Å3_per_atom": 22.53, "magnetic_order": "none", "formation_energy_with_spin_orbit_eV_per_atom": -2.129, "band_gap_with_spin_orbit_eV": 1.58, "least_direct_gap_with_spin_orbit_eV": 1.58, "dimensions_of_bonding": 3, "is_polar": false, "nearest_neighbours_Å": {"Pb–F": 2.08, "Ag–F": 2.46, "Cs–F": 3.01}, "neighbours": {"Cs": "6 F at 3.01 Å [CsF₆ octahedron, angles 84 to 103°]", "Ag": "6 F at 2.46 Å", "Pb": "6 F at 2.08 Å [PbF₆ octahedron, angles 85 to 93°]", "F": "1 Pb at 2.08 Å, 1 Ag at 2.46 Å (Pb–F–Ag 103°) and 1 Cs at 3.01 Å"}, "shortest_distances_of_other_pairs_Å": {"Ag–Pb": 3.55}, "lowest_mixture_of_other_formulas": [{"formula": "Cs2PbF6", "space_group": "P-3m1", "share_of_atoms": 0.5, "formation_energy_eV_per_atom": -2.656, "structure_is_by_analogy": true}, {"formula": "AgPbF4", "space_group": "I4/mcm", "share_of_atoms": 0.333, "formation_energy_eV_per_atom": -1.962, "structure_is_from": "Alexandria"}, {"formula": "AgF2", "space_group": "Pbca", "share_of_atoms": 0.167, "formation_energy_eV_per_atom": -1.328, "structure_is_from": "the Materials Project"}], "energy_above_that_mixture_meV_per_atom": 42}, "notes_on_the_results": {"notes": ["DFT reaches this structure both by itself and after a learned potential has taken the relaxation's first steps. No distortion of lower symmetry was looked for, except any that an order of spins or orbitals brings, so the crystal may be unstable against one.", "The crystal's relaxation began in space group C2 with 9 atoms in the primitive cell, and ended within 0.03 Å of the higher symmetry of space group P312.", "Through its 6 F, Ag shares edges with 3 Pb. Through its 6 F, Pb shares edges with 3 Ag. That count leaves out Cs.", "The relaxed crystal is itself among the listed phases, one from Alexandria.", "No moments survive from a start with parallel spins.", "The band gap is direct, at Γ. The valence bands are as high at a point near k = (0, 0, 0.26), to within 0.01 eV. Here k is in the reciprocal axes of the conventional cell."]}, "run_times": {"relaxation_and_ground_state": ["The learned potential PET-MAD, first guess at the structure, which DFT may not use (9 atoms): 16 s on 4 vCPUs (Intel Xeon).", "r²SCAN single point, 3 runs (9 atoms): from 14 s to 31 s (both of those: 45 k-points, spin-polarised) on 4 vCPUs (Intel Xeon), summing to 60 s.", "r²SCAN relaxation, 2 runs (9 atoms): 26 s (32 k-points, 4 steps) and 53 s (45 k-points, 8 steps) on 4 vCPUs (Intel Xeon).", "r²SCAN relaxation (9 atoms, 180 k-points, 2 steps): 17 s on 16 vCPUs (Intel Xeon).", "r²SCAN single point with band energies, 2 runs (9 atoms, 45 k-points): 11 s (bands at 27 k-points) and 34 s (bands at 85 k-points) on 4 vCPUs (Intel Xeon).", "r²SCAN+SOC single point with band energies (9 atoms, 32 k-points, bands at 13 k-points): 16 s on 16 vCPUs (Intel Xeon).", "Together these used 22 vCPU-minutes."]}}